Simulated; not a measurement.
{"formula": "MnAl2O4", "space_group": "Fd-3m", "property": "the elastic constants, and the bulk, shear and Young's moduli", "method": {"name": "small strains, starting from the crystal as relaxed in vdW-DF-cx", "program": "VASP 6.6.1", "run_in": "vdW-DF-cx", "as_run": ["VASP strained the relaxed crystal, in vdW-DF-cx."], "in_general": "The cell is strained slightly along each independent direction, its atoms are relaxed, and the elastic constants are read from the stresses, in the ground state's own method and magnetic order. The moduli are Hill's means for a dense polycrystal at 0 K. They say how a perfect crystal gives at first, and nothing of when it yields or breaks. Our DFT code, VASP or ABINIT gives the forces and stresses, and our own scripts fit the constants to them. Outside our DFT code they also relax the atoms, and they correct VASP's stress for its cutoff."}, "notes": ["VASP strained the relaxed crystal, in vdW-DF-cx."], "values": {"bulk_modulus_in_GPa": 189, "shear_modulus_in_GPa": 75, "Young's_modulus_in_GPa": 198}, "structure": {"origin_choice": 2, "cell": {"a": 8.213}, "sites": [["Mn", "8a", 0.125, 0.125, 0.125], ["Al", "16d", 0.5, 0.5, 0.5], ["O", "32e", 0.2659, 0.2659, 0.2659]], "relaxed_in": "vdW-DF-cx", "starting_structure": "a calculated one from the Materials Project"}, "notes_on_the_results": {"notes": ["Elastic constants in GPa (atoms relaxed under strains of about 1%): C₁₁ = 263, C₁₂ = 152, C₄₄ = 91.1.", "A polycrystal, by Hill's mean: bulk modulus 189 GPa, shear modulus 74.8 GPa, Young's modulus 198 GPa, Poisson's ratio 0.33."]}, "run_times": {"this_calculation": ["The learned potential PET-OMat, finite-difference Hessian to precondition DFT's relaxation, 3 runs (14 atoms): 11 to 13 s each on 4 vCPUs (AMD EPYC), summing to 36 s.", "VASP, vdW-DF-cx relaxation in a fixed cell for the elastic constants, 3 runs (14 atoms, 5×5×5 k-mesh, spin-polarised): from 1.7 min (2 steps) to 6.6 min (3 steps) on 16 vCPUs, summing to 14 min.", "Together these used 3.8 vCPU-hours."]}}